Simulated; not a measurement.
{"formula": "InSnF3", "space_group": "Cm", "property": "Pockels effect", "method": {"name": "r²SCAN perturbation theory for χ⁽²⁾, the Raman tensors and the Born charges, and r²SCAN+rVV10 finite displacements for the vibrations at Γ, in a clamped cell at 0 K and at low optical frequency", "program": "The DFT code, with our own scripts for combining those by Veithen, Gonze and Ghosez's formula", "known_error": "In our tests on ten bulk crystals with gaps over 1.5 eV in r²SCAN, a main entry was typically 16% from the measured one and 0.6 to 1.3 times it, but three or four times off against films of AlN and GaN, and other entries were rougher."}, "notes": ["r is in Voigt's notation, with x along a, y along b and z normal to both. Symmetry gives the entries that aren't listed, and all change sign in the inverted crystal.", "Each largest value is over all polarisations of the light and directions of the field. The field's sense, which isn't given, is the one that makes r positive, and its parts' signs follow that.", "A field E changes the refractive index n by −n³rE/2.", "The electrons' and the ions' parts are given for the six largest entries only.", "Where a cation has a lone pair, as Pb, Bi and Sn can, r²SCAN can greatly overstate the polar distortion, as it did in PbTiO₃ and Sn₂P₂S₆.", "The values leave out spin–orbit coupling.", "The remaining notes are on the crystal's structure and ground state.", "The gap of a halide in r²SCAN+rVV10 is typically 25 to 35% too narrow, by our tests."], "structure": {"cell": {"a": 8.89, "b": 4.154, "c": 6.189, "beta": 122.66}, "sites": [["In", "2a", 0, 0, 0], ["Sn", "2a", 0.4859, 0, 0.4767], ["F", "2a", 0.0701, 0, 0.64], ["F", "2a", 0.5484, 0, 0.8588], ["F", "2a", 0.7519, 0, 0.5947]], "relaxed_in": "r²SCAN+rVV10", "starting_structure": "a calculated one, made by putting other elements into a structure from the Materials Project or the Crystallography Open Database and relaxing it with the learned potential PET-OMat"}, "values": {"largest_r_pm_per_V": 24.0, "largest_n3r_pm_per_V": 222, "largest_n3r_over_the_permittivity_along_the_field_pm_per_V": 9.12, "of_the_largest_r": {"light_polarised": "at θ = 59° from z and φ = 125° from x", "field": "at θ = 72° from z and φ = 101° from x", "electrons_part_pm_per_V": 3.11, "ions_part_pm_per_V": 20.8, "clamped_permittivity_along_the_field": 34.5, "vibrations_that_give_most": [{"frequency_cm-1": 59, "part_pm_per_V": 16.3, "kinetic_energy": "57% on Sn and 38% on In"}, {"frequency_cm-1": 119, "part_pm_per_V": 2.29, "kinetic_energy": "77% on F and 22% on In"}]}, "of_the_largest_n3r_over_the_permittivity": {"light_polarised": "at θ = 64° from z and φ = 129° from x", "field": "at θ = 22° from z and φ = 92° from x", "refractive_index": 2.105, "r_pm_per_V": 15.3, "electrons_part_pm_per_V": 2.1, "ions_part_pm_per_V": 13.2, "clamped_permittivity_along_the_field": 15.6, "vibrations_that_give_most": [{"frequency_cm-1": 59, "part_pm_per_V": 6.55, "kinetic_energy": "57% on Sn and 38% on In"}, {"frequency_cm-1": 185, "part_pm_per_V": 1.86, "kinetic_energy": "71% on F, 16% on Sn and 13% on In"}]}, "r_pm_per_V": {"r42": 17.0, "r62": -14.6, "r11": -10.3, "r23": 7.4, "r13": 6.29, "r31": -3.94, "r21": -3.75, "r33": 3.25, "r53": -2.53, "r51": -1.9}, "electrons_parts_pm_per_V": {"r42": 1.61, "r62": -2.21, "r11": 0.16, "r23": 1.56, "r13": 0.37, "r31": -1.18}, "ions_parts_pm_per_V": {"r42": 15.4, "r62": -12.4, "r11": -10.5, "r23": 5.84, "r13": 5.92, "r31": -2.76}, "refractive_indices_for_light_polarised": {"at θ = 20° from z and φ = 0° from x": 2.007, "along b": 2.101, "at θ = 70° from z and φ = 180° from x": 2.118}}, "ground_state": {"method": "r²SCAN+rVV10", "program": "dft", "energy_above_hull_meV_per_atom": 97, "magnetic_order": "none"}, "notes_on_the_results": {"notes": ["The electrons' response keeps r²SCAN's own gap, which is about 2.1 eV on its k-mesh, though a mesh can miss the band edges. The cell is clamped, as above its acoustic resonances, so the part that a piezoelectric strain adds is left out.", "The product n³r is largest for about the same light and field as r.", "The remaining notes are on the crystal's structure and ground state.", "The crystal's relaxation began in space group P1 with 5 atoms in the primitive cell, and ended within 0.03 Å of the higher symmetry of space group Cm."]}, "run_times": {"this_property": ["r²SCAN DFPT Raman tensors and χ⁽²⁾ with their ground state (5 atoms, 120 k-points, further k-points of its own for the field's response): 41 s on 16 vCPUs (Intel Xeon).", "r²SCAN+rVV10 finite-difference Γ-point phonons with their ground state (5 atoms, 168 k-points): 52 s on 16 vCPUs (AMD EPYC).", "r²SCAN DFPT permittivity and Born charges with their ground state (5 atoms, 168 k-points, further k-points of its own for the field's response): 34 s on 4 vCPUs (Intel Xeon Platinum 8488C).", "Together these used 27 vCPU-minutes."]}}